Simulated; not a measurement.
{"formula": "Hf2IrSi2", "space_group": "P4/mbm", "property": "relaxed structure and formation energy", "method": {"name": "r²SCAN", "program": "dft", "known_error": "On alloys and other crystals with few anions or none in our tests, it missed measured formation enthalpies by 0.05 eV per atom and volumes by 1.5% on average. Its competing phases and elements may have used any of our builds. Put on one zero, their energies agreed within 0.13 meV per atom in nine of ten, but about one magnetic run in fifty ended in another state."}, "notes": ["A learned potential took the relaxation's first steps, and DFT finished it. No distortion of lower symmetry was looked for, except any that an order of spins or orbitals brings, so the crystal may be unstable against one.", "The values with spin–orbit coupling rest on a further run, with no atom moved. All the others leave it out.", "The hull is built from a list of measured and predicted phases of these elements, in the same method. Most of those were relaxed by a learned potential and then loosely by DFT, which in a few left the potential's cell as it was.", "In our tests the cohesive energies of 22 transition metals missed by 0.4 eV per atom on average, and a compound carries its elements' errors in proportion.", "The states at the Fermi level are averaged over about 0.1 eV.", "The formation energy is relative to hcp Hf, fcc Ir and diamond Si.", "Our list of phases has no other structure of this formula, so none was compared."], "structure": {"cell": {"a": 6.226, "c": 4.166}, "sites": [["Hf", "4g", 0.1685, 0.6685, 0], ["Ir", "2b", 0, 0, 0.5], ["Si", "4h", 0.3649, 0.8649, 0.5]], "relaxed_in": "r²SCAN", "before_relaxation": {"source": "a calculated one from the Alexandria database", "space_group": "P4/mbm", "cell": {"a": 6.264, "c": 4.171}, "sites": [["Hf", "4g", 0.1687, 0.6687, 0], ["Ir", "2b", 0, 0, 0.5], ["Si", "4h", 0.3651, 0.8651, 0.5]]}}, "values": {"formation_energy_eV_per_atom": -1.042, "energy_above_hull_meV_per_atom": 0, "cohesive_energy_eV_per_atom": 6.88, "band_gap_eV": 0.0, "states_at_fermi_level_per_eV_per_atom": 0.41, "unenhanced_sommerfeld_coefficient_mJ_per_K2_per_mol_of_atoms": 0.97, "density_g_per_cm3": 12.45, "volume_Å3_per_atom": 16.15, "magnetic_order": "none", "formation_energy_with_spin_orbit_eV_per_atom": -1.037, "band_gap_with_spin_orbit_eV": 0.0, "states_at_fermi_level_with_spin_orbit_per_eV_per_atom": 0.43, "dimensions_of_bonding": 3, "is_polar": false, "nearest_neighbours_Å": {"Si–Si": 2.38, "Ir–Si": 2.42, "Hf–Si": 2.71}, "neighbours": {"Hf": "6 Si (2 at 2.71 and 4 at 2.82 Å), 5 Hf (1 at 2.97 and 4 at 3.27 Å) and 4 Ir at 3.11 Å", "Ir": "4 Si at 2.42 Å and 8 Hf at 3.11 Å [cuboctahedron]", "Si": "1 Si at 2.38 Å, 2 Ir at 2.42 Å and 6 Hf (2 at 2.71 and 4 at 2.82 Å)"}, "lowest_mixture_of_other_formulas": [{"formula": "HfIrSi", "space_group": "Pnma", "share_of_atoms": 0.6, "formation_energy_eV_per_atom": -1.16, "structure_is_by_analogy": true}, {"formula": "HfSi", "space_group": "Pnma", "share_of_atoms": 0.4, "formation_energy_eV_per_atom": -0.857, "structure_is_from": "the Materials Project"}], "energy_above_that_mixture_meV_per_atom": -3}, "notes_on_the_results": {"notes": ["The relaxed crystal is itself among the listed phases, one from Alexandria.", "No lower state came from starting with parallel or opposed spins."]}, "run_times": {"relaxation_and_ground_state": ["The learned potential PET-MAD, first guess at the structure, which DFT may not use (10 atoms): 11 s on 4 vCPUs (AMD EPYC).", "r²SCAN single point, 9 runs: from 9 s (10 atoms, 192 k-points, light settings) to 38 s (20 atoms, 96 k-points, spin-polarised, light settings) on 4 vCPUs (AMD EPYC), summing to 2.7 min.", "r²SCAN single point, 2 runs (20 atoms, 96 k-points, spin-polarised, light settings): 14 to 16 s each on 16 vCPUs (AMD EPYC).", "r²SCAN relaxation (10 atoms, 216 k-points, 5 steps): 18 s on 4 vCPUs (AMD EPYC).", "r²SCAN single point with band energies (10 atoms, 300 k-points, bands at 153 k-points): 8 s on 16 vCPUs (AMD EPYC).", "r²SCAN single point with density of states (10 atoms, 175 k-points, 1,400-point k-mesh for the density of states): 19 s on 4 vCPUs (AMD EPYC).", "r²SCAN+SOC single point with density of states (10 atoms, 175 k-points, 1,400-point k-mesh for the density of states): 28 s on 16 vCPUs (AMD EPYC).", "Together these used 32 vCPU-minutes."]}}